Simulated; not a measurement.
{"formula": "AlSb", "space_group": "F-43m", "property": "phonon-limited carrier mobility", "of": {"carriers": "electrons"}, "method": {"name": "Iterated Boltzmann equation with all phonons and electron–phonon matrix elements in PBEsol at the structure given, dipoles and quadrupoles included, on bands that our own script fitted to HSE06's, with spin–orbit coupling in the bands but not in the permittivities", "program": "ABINIT 10.8.3, and our DFT code for HSE06's bands", "known_error": "It leaves out defects, dopants and two-phonon scattering, and in our tests on ten mobilities it gave 0.7 to 3.2 times the measured value, and typically 1.7 times."}, "notes": ["The remaining notes are on the crystal's structure and ground state.", "The gap in r²SCAN+rVV10 is typically 20 to 30% too narrow, by our tests.", "With spin–orbit coupling a gap in r²SCAN+rVV10 is usually too narrow, so it needn't be nearer the real one than the gap without."], "caution": "Some of these results are doubtful; see the notes after them.", "structure": {"cell": {"a": 6.159}, "sites": [["Al", "4a", 0, 0, 0], ["Sb", "4c", 0.25, 0.25, 0.25]], "relaxed_in": "r²SCAN+rVV10", "starting_structure": "a measured one from the Crystallography Open Database"}, "values": {"drift_mobility_300K_cm2_per_V_s": 380, "weighted_mobility_300K_cm2_per_V_s": 590, "diffusion_coefficient_300K_cm2_per_s": 9.8, "momentum_relaxation_time_300K_fs": 76, "acoustic_branches_share_of_resistance_to_nearest_5_percent": 35, "conductivity_mass_300K_in_electron_masses": 0.35, "density_of_states_mass_of_all_valleys_300K_in_electron_masses": 1.3, "effective_density_of_states_300K_1e19_per_cm3": 3.9, "modelled_seebeck_coefficient_at_1e18_per_cm3_300K_microvolt_per_K": -460, "modelled_highest_power_factor_300K_microwatt_per_cm_K2": 48, "electronic_permittivity": 10.5, "static_permittivity": 11.8, "highest_phonon_energy_meV": 42}, "measured": ["The measured static permittivity is 12.04, at room temperature, by infrared measurement (quoted by Young and Frederikse, Journal of Physical and Chemical Reference Data, 1973).", "The measured electronic permittivity is 10.24, at 300 K (quoted by Skelton et al., arXiv:2005.00277, 2020).", "The measured electron mobility is 200 cm²/(V s) (quoted on the web site oreilly.com).", "A static permittivity can change greatly with temperature where a phonon is soft.", "Defects scatter too, so a real sample's value tends to lie below a perfect crystal's."], "ground_state": {"method": "r²SCAN+rVV10", "program": "our DFT code", "energy_above_hull_meV_per_atom": 0, "magnetic_order": "none"}, "notes_on_the_results": {"notes": ["The power factor isn't converged with the carriers' mesh of wavevectors.", "The electrons lie in six valleys near k = (0.88, 0, 0) in the cell's reciprocal vectors. The band's next minimum is 0.21 eV further from the gap, in four valleys at L. The valleys' places and number are PBEsol's.", "The permittivities are PBEsol's, with its gap widened by 0.64 eV, as much as HSE06 widens it between PBEsol's edges. 1/ε∞ − 1/ε₀, together with the polar phonons' energy, sets how strongly those of long wavelength scatter. At shorter wavelengths the scattering keeps more of PBEsol's own screening.", "The Seebeck coefficient and the power factor are from a model with these carriers alone, in which the conductivity is a power of the energy, fitted to the Boltzmann equation's solution. The power factor is the highest within the doping that the model covers, at about 3 × 10¹⁹ per cm³. The model leaves out scattering by dopants, screening by their carriers, and phonon drag. In our tests on 19 samples of seven crystals, within the doping that it covers, it gave 0.3 to 1.4 times the measured Seebeck coefficients, and typically 0.8 times. It gave 1.2 to 6 times four measured power factors. With a third as many wavevectors the power factor is 39% higher, so it isn't converged and is probably too high.", "With PBEsol's own bands (conductivity mass 0.37 mₑ) and electronic permittivity (12.3), the mobility would be about the same. With a third as many wavevectors for the carriers, the mobility is 7% higher."]}, "run_times": {"this_property": ["ABINIT, PBEsol search for band valleys with its ground state (2 atoms, bands with spin–orbit coupling): 95 s on 32 vCPUs (Intel Xeon).", "ABINIT, PBEsol DFPT electron–phonon coupling with its ground state and iterative Boltzmann mobilities (2 atoms, 4×4×4 q-mesh, k-meshes up to 50×50×50 near the band edge, bands with spin–orbit coupling): 7.1 min on 32 vCPUs (AMD EPYC)."]}}